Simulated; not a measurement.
{"formula": "BaInF6", "space_group": "P2/c", "property": "relaxed structure and formation energy", "method": {"name": "r²SCAN", "program": "dft", "known_error": "On oxides and halides in our tests, it missed measured formation enthalpies by 0.07 eV per atom and volumes by 1% on average. Its competing phases and elements may have used any of our builds. Put on one zero, their energies agreed within 0.13 meV per atom in nine of ten, but about one magnetic run in fifty ended in another state."}, "notes": ["A learned potential took the relaxation's first steps, and DFT finished it. No distortion of lower symmetry was looked for, except any that an order of spins or orbitals brings, so the crystal may be unstable against one.", "The hull is built from a list of measured and predicted phases of these elements, in the same method. Most of those were relaxed by a learned potential and then loosely by DFT, which in a few left the potential's cell as it was.", "A label such as F1 counts that element's sites, in the structure's order.", "The formation energy is relative to bcc Ba, tetragonal In and F₂ molecules.", "Our list of phases has no other structure of this formula, so none was compared.", "Its gap is called direct or indirect in the zone of the magnetic cell, which is twice as large as the crystal's primitive cell and folds its bands.", "Where the moments lie on non-metals, the gap in r²SCAN can be far narrower than a hybrid functional's.", "r²SCAN can choose the wrong magnetic order, or give one to a crystal that really has none."], "caution": "Some of these results are doubtful; see the notes after them.", "values": {"formation_energy_eV_per_atom": -2.936, "energy_above_hull_meV_per_atom": 91, "cohesive_energy_eV_per_atom": 4.15, "band_gap_eV": 1.4, "gap_is_direct": false, "least_direct_gap_eV": 1.44, "density_g_per_cm3": 4.95, "volume_Å3_per_atom": 15.34, "magnetic_order": "antiferromagnetic", "kind_of_order_is_decided_in_this_method": false, "net_moment_μB_per_formula_unit": 0.0, "dimensions_of_bonding": 3, "is_polar": false, "nearest_neighbours_Å": {"F–F": 1.95, "In–F": 2.04, "Ba–F": 2.66}, "neighbours": {"Ba": "12 F at 2.66 to 3.17 Å", "In": "6 F (4 at 2.04 and 2 at 2.19 Å) [InF₆ octahedron, angles 79 to 111°]", "F1": "1 F at 1.95 Å, 1 In at 2.19 Å (F–F–In 115°) and 2 Ba at 2.93 and 3.17 Å", "F2": "1 In at 2.04 Å and 2 Ba at 2.66 and 2.85 Å", "F3": "1 In at 2.04 Å and 2 Ba at 2.73 and 2.86 Å"}, "shortest_distances_of_other_pairs_Å": {"Ba–In": 3.84}, "lowest_mixture_of_other_formulas": [{"formula": "Ba3In2F12", "space_group": "P4/mbm", "share_of_atoms": 0.531, "formation_energy_eV_per_atom": -3.603, "structure_is_from": "the Materials Project"}, {"formula": "BaIn2F8", "space_group": "C2/m", "share_of_atoms": 0.344, "formation_energy_eV_per_atom": -3.22, "structure_is_from": "Alexandria"}, {"formula": "F2", "space_group": "C2/c", "share_of_atoms": 0.125, "formation_energy_eV_per_atom": -0.048, "structure_is_from": "the Materials Project"}], "energy_above_that_mixture_meV_per_atom": 91}, "structure": {"cell": {"a": 4.73, "b": 7.811, "c": 6.702, "beta": 97.64}, "sites": [["Ba", "2e", 0, 0.2233, 0.25], ["In", "2f", 0.5, 0.7561, 0.25], ["F", "4g", 0.1494, 0.4233, 0.6627], ["F", "4g", 0.2164, 0.0659, 0.6233], ["F", "4g", 0.4436, 0.2932, 0.0409]], "relaxed_in": "r²SCAN", "before_relaxation": {"source": "a calculated one from the Alexandria database", "space_group": "R-3m", "cell": {"a": 7.584, "c": 7.872}, "sites": [["Ba", "3a", 0, 0, 0], ["In", "3b", 0, 0, 0.5], ["F", "18h", 0.123, 0.877, 0.6715]]}}, "notes_on_the_results": {"notes": ["As its structure relaxed, its spins took another pattern, or gathered on other atoms, than in any order that was first compared. In most such crystals with a gap, another of our runs found a state with parallel spins that lay nearly as low, or lower. So its lead over parallel spins may not measure their coupling, and the kind of order isn't decided.", "The crystal's relaxation began in space group R-3m with 8 atoms in the primitive cell, and didn't keep that symmetry.", "Through its 12 F, Ba shares faces with 2 In, edges with 6 Ba, and corners with 6 In. Through its 6 F, In shares faces with 2 Ba, and corners with 6 Ba.", "Against the structure on which the magnetic orders were first compared, the lowest one's relaxation strains the crystal by up to 6.1% and shifts atoms by up to 0.35 Å."]}, "run_times": {"relaxation_and_ground_state": ["The learned potential PET-MAD, first guess at the structure, which DFT may not use (8 atoms): 14 s on 4 vCPUs (AMD EPYC).", "r²SCAN single point, 13 runs: from 8 s (8 atoms, 250 k-points, light settings) to 32 s (8 atoms, 250 k-points, spin-polarised, light settings) on 4 vCPUs (AMD EPYC), summing to 3.8 min.", "r²SCAN single point, 7 runs (spin-polarised): from 7 s (8 atoms, 896 k-points) to 96 s (32 atoms, 224 k-points) on 16 vCPUs (AMD EPYC), summing to 3.2 min.", "r²SCAN relaxation, 4 runs (spin-polarised): from 10 s (8 atoms, 7×7×7 k-mesh, 4 steps) to 4.5 min (32 atoms, 224 k-points, 16 steps) on 16 vCPUs (AMD EPYC), summing to 5.1 min.", "r²SCAN single point with band energies, 2 runs (32 atoms, 224 k-points, spin-polarised): 75 s (bands at 37 k-points) and 91 s (bands at 66 k-points) on 16 vCPUs (AMD EPYC).", "Together these used 3.2 vCPU-hours."]}}